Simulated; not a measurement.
{"formula": "Y5SbAs4", "space_group": "I4/m", "property": "band gap", "method": {"name": "HSE06, without phonons or spin–orbit coupling, but for the values that name the coupling", "program": "dft", "known_error": "In our tests HSE06 closed several narrow gaps, of up to 0.3 eV, and an optical one of 0.75 eV. A zero can also be false where the real crystal has a lower symmetry."}, "values": {"band_gap_eV": 0.0, "band_gap_with_spin_orbit_eV": 0.0}, "structure": {"cell": {"a": 9.296, "c": 5.895}, "sites": [["Y", "2a", 0, 0, 0], ["Y", "8h", 0.1905, 0.3964, 0], ["Sb", "2b", 0, 0, 0.5], ["As", "8h", 0.1025, 0.6999, 0]], "relaxed_in": "r²SCAN+rVV10", "starting_structure": "a calculated one from the Alexandria database"}, "ground_state": {"method": "r²SCAN+rVV10", "program": "dft", "energy_above_hull_meV_per_atom": 26, "band_gap_eV": 0.0, "band_gap_with_spin_orbit_eV": 0.0, "magnetic_order": "none"}, "notes_on_the_results": {"notes": ["The valence and conduction bands overlap, by at least 0.61 eV.", "When HSE06 is made self-consistent with spin–orbit coupling, any gap is still under 0.05 eV."]}, "run_times": {"this_property": ["HSE06 single point with band energies (10 atoms, 81 k-points, bands at 3 k-points): 25 s on 16 vCPUs (AMD EPYC).", "HSE06+SOC single point with band energies (10 atoms, 81 k-points, bands at 3 k-points): 2.0 min on 32 vCPUs (AMD EPYC).", "Together these used 72 vCPU-minutes."]}}